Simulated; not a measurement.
{"formula": "MnRuPdGa", "space_group": "F-43m", "property": "Mössbauer parameters", "of": {"nucleus": "99Ru"}, "method": {"name": "r²SCAN", "program": "dft", "known_error": "In our tests its isomer shifts missed 11 measured ones by 0.06 mm/s on average, of a range of 1.9."}, "notes": ["The parameters are for atoms at rest. Velocities are for the γ ray of 89.4 keV. The coupling is eQVzz, for the excited level's tabulated quadrupole moment Q of +231 mb (Stone, IAEA, INDC(NDS)-0833, 2021).", "The hyperfine field rests on the calculated magnetic order, leaves out its orbital and dipolar parts, which can be as large, and isn't given as a value. In our tests on two oxides, with parallel spins, it was 0.9 and 2.9 times the measured one.", "The isomer shift is against Ru metal, from the density at the nucleus by a straight line that is fitted to the measured shifts of 11 sites. Four of those are complex ions, which we calculated in salts of our own choice. We haven't compared this nucleus's calculated couplings with measured ones.", "The gradients are those of the magnetic state, whose order, uneven filling of the orbitals or slight distortion can give a site a gradient or an asymmetry that the structure's symmetry forbids.", "The remaining notes are on the crystal's structure and ground state.", "r²SCAN can give a metal moments that are too large, or that the real one lacks, and can choose the wrong order."], "caution": "The crystal's structure or ground state is in some doubt; see the notes after the results.", "values": {"sites": {"Ru": {"isomer_shift_mm_per_s": -0.56, "quadrupole_coupling_mm_per_s": 0.01, "Vzz_1e21_V_per_m2": 0.139, "asymmetry": 0, "Vzz_axis": "along ⟨111⟩ (along its bonds to Ga and Mn)", "contact_hyperfine_field_T": null}}}, "structure": {"cell": {"a": 6.064}, "sites": [["Mn", "4a", 0, 0, 0], ["Ru", "4c", 0.25, 0.25, 0.25], ["Pd", "4d", 0.75, 0.75, 0.75], ["Ga", "4b", 0.5, 0.5, 0.5]], "relaxed_in": "r²SCAN", "starting_structure": "a calculated one from the Alexandria database"}, "ground_state": {"method": "r²SCAN", "program": "dft", "energy_above_hull_meV_per_atom": 43, "magnetic_order": "antiferromagnetic"}, "notes_on_the_results": {"notes": ["At Ru the calculation gives a contact hyperfine field of size 8.0 T.", "By Löwdin's projections, Ru's d orbitals hold 7.65 electrons, and dxy + dx²−y² − (dxz + dyz)/2 − dz² is +0.01, with z along the axis of Vzz. These counts move charge from anions to cations, so they compare only between sites with like neighbours, and to about 0.03 electron. A positive imbalance makes Vzz more positive, but uneven p orbitals, which aren't counted, often outweigh it.", "The structure's symmetry would allow no gradient at Ru, but the magnetic order, or a distortion too slight to be shown, breaks that symmetry.", "The remaining notes are on the crystal's structure and ground state.", "In its magnetic order, a distortion shifts atoms by up to 0.01 Å, which is averaged out in the structure that is given."]}, "run_times": {"this_property": ["r²SCAN single point with electric field gradients, 2 runs (8 atoms, spin-polarised): 36 s (1,728 k-points) and 67 s (4,000 k-points) on 16 vCPUs (AMD EPYC).", "r²SCAN single point (8 atoms, 2,048 k-points, spin-polarised): 32 s on 16 vCPUs (AMD EPYC).", "Together these used 36 vCPU-minutes."]}}